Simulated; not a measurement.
{"formula": "Rb3AgPu2O9", "space_group": "P-3m1", "property": "magnetic ground state among collinear orders", "method": {"name": "r²SCAN", "program": "dft", "known_error": "On compounds of Ce, Yb and the actinides in our tests, it told rightly whether a magnet has a net moment or is an antiferromagnet in 29 of 41, and gave moments to 30 of 43 that have no magnetic order."}, "notes": ["The moments are spins alone, and a site's is that within a sphere whose radius is about 0.4 of its atom's shortest bond.", "A label such as O2 counts that element's sites, in the structure's order.", "The values with spin–orbit coupling rest on a further run, with no atom moved and the spins started along c. All the others leave it out. A small change in an actinide's spin doesn't show that the coupling matters little.", "A partly filled 5f shell has several states in r²SCAN, and a calculation can end in one that is up to 0.1 eV per atom above the lowest, with another gap and another ranking of the magnetic orders.", "The moments on plutonium are the spins alone, without the orbital moment, which opposes the spin and is usually as large or larger. The real moments on plutonium, and their order, may be quite different, or they may vanish.", "The fillings of the 5f orbitals in these states weren't compared, so some of the difference between them may not be a coupling of the spins.", "r²SCAN puts the filled 5f levels of plutonium too high and the empty ones too low, so the real gap may be much wider than r²SCAN's, as it was by 1.5 to 2 eV in our tests of three dioxides.", "With spin–orbit coupling a gap in r²SCAN is usually too narrow, so it needn't be nearer the real one than the gap without."], "caution": "Some of these results are doubtful; see the notes after them.", "values": {"magnetic_order": "antiferromagnetic", "kind_of_order_is_decided_in_this_method": true, "net_moment_μB_per_formula_unit": 0.0, "site_moments_μB": {"Pu": [1.26, -1.26], "O2": [0.09, -0.09]}, "with_spin_orbit": {"sizes_of_spin_moments_μB": {"Pu": 1.16}}, "without_it_on_the_same_k_points": {"sizes_of_spin_moments_μB": {"Pu": 1.26}}, "list_of_orders": [{"order": "the ground state's order (spins opposed in all of the Pu–Pu pairs at 4.25 Å and all at 6.18 Å)", "energy_meV_per_magnetic_atom": -31}, {"order": "spins opposed in all of the Pu–Pu pairs at 4.25 Å and none at 6.18 Å", "energy_meV_per_magnetic_atom": -25}, {"order": "spins opposed in 2/3 of the Pu–Pu pairs at 4.25 Å and 2/3 at 6.18 Å", "energy_meV_per_magnetic_atom": -23}, {"order": "spins opposed in 2/3 of the Pu–Pu pairs at 4.25 Å and 1/3 at 6.18 Å", "energy_meV_per_magnetic_atom": -23}, {"order": "parallel spins", "energy_meV_per_magnetic_atom": 0}]}, "structure": {"cell": {"a": 6.059, "c": 7.5}, "sites": [["Rb", "1a", 0, 0, 0], ["Rb", "2d", "1/3", "2/3", 0.3491], ["Ag", "1b", 0, 0, 0.5], ["Pu", "2d", "1/3", "2/3", 0.8396], ["O", "3e", 0.5, 0, 0], ["O", "6i", 0.183, 0.817, 0.6923]], "relaxed_in": "r²SCAN", "starting_structure": "a calculated one from the Alexandria database"}, "ground_state": {"method": "r²SCAN", "program": "dft", "energy_above_hull_meV_per_atom": 38}, "notes_on_the_results": {"notes": ["By their coarse meshes of k-points, the list's energies can be several meV off.", "Spins are opposed in all of the Pu–Pu pairs at 4.25 Å and in none at 6.06 Å. The spins form alternating (001) layers, 2.4 to 5.1 Å apart. The pairs that O bridges at over 140° are Pu–O–Pu at 4.25 Å (180°), all opposed.", "This is the lowest state found from nine collinear starts. The list's distances and energies, per Pu, are from rougher runs with fewer k-points, on the structure relaxed from parallel spins. With the full k-points, and relaxed only where that promised a gain, this state lies 31 meV per Pu below parallel spins. Relaxing this order promised next to no gain, so its structure is the one to which the parallel start relaxed. The list leaves out further states, from −15.1 up."]}}